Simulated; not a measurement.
{"formula": "Hf2CoRh", "space_group": "Fm-3m", "property": "magnetic ground state among collinear orders", "method": {"name": "r²SCAN", "program": "dft", "known_error": "On metals of V to Ni other than oxides and halides in our tests, it told rightly whether a magnet has a net moment or is an antiferromagnet in 82 of 96, made strong magnets' net moments 14% too large on average, and gave moments to 13 of 22 that have no magnetic order. Its competing phases and elements may have used any of our builds. Put on one zero, their energies agreed within 0.13 meV per atom in nine of ten, but about one magnetic run in fifty ended in another state."}, "notes": ["The moments are spins alone, and a site's is that within a sphere whose radius is about 0.4 of its atom's shortest bond.", "The values with spin–orbit coupling rest on a further run, with no atom moved and the spins started along c. All the others leave it out.", "r²SCAN puts the magnetic metals Cr, Fe and Co too low in energy beside many of their compounds, so one that has been made can seem unstable, most of all where that element is among its competing phases.", "Plain r²SCAN's moments in the antiferromagnetic metals that we tested were about right where the measured ones are large, but 1 to 2 μB too high where those are about 2 μB or less. Plain r²SCAN also gives moments, small or large, to many metals that have no magnetic order."], "caution": "Some of these results are doubtful; see the notes after them.", "values": {"magnetic_order": "antiferromagnetic", "kind_of_order_is_decided_in_this_method": true, "net_moment_μB_per_formula_unit": 0.0, "site_moments_μB": {"Hf": [0.07, -0.07, 0.0], "Co": [1.57, -1.57], "Rh": [0.25, -0.25]}, "with_spin_orbit": {"sizes_of_spin_moments_μB": {"Co": 1.57, "Rh": 0.24}}, "without_it_on_the_same_k_points": {"sizes_of_spin_moments_μB": {"Co": 1.57, "Rh": 0.24}}, "list_of_orders": [{"order": "parallel spins", "energy_meV_per_magnetic_atom": 0}, {"order": "the ground state's order (spins opposed in 1/3 of the Co–Co pairs at 4.56 Å and 1/3 at 6.44 Å)", "energy_meV_per_magnetic_atom": 0.7}, {"order": "spins opposed in half of the Co–Co pairs at 4.56 Å and all at 6.44 Å", "energy_meV_per_magnetic_atom": 8.4}, {"order": "spins opposed in 2/3 of the Co–Co pairs at 4.56 Å and 1/3 at 6.44 Å", "energy_meV_per_magnetic_atom": 12.0}]}, "structure": {"cell": {"a": 6.441}, "sites": [["Hf", "8c", 0.25, 0.25, 0.25], ["Co", "4a", 0, 0, 0], ["Rh", "4b", 0.5, 0.5, 0.5]], "relaxed_in": "r²SCAN", "starting_structure": "a calculated one from the Alexandria database"}, "ground_state": {"method": "r²SCAN", "program": "dft", "energy_above_hull_meV_per_atom": 57}, "notes_on_the_results": {"notes": ["By their coarse meshes of k-points, the list's energies can be several meV off.", "Spins are opposed in 1/3 of the Co–Co pairs at 4.55 Å and in 1/3 at 6.44 Å. The spins form (100) layers 3.2 Å apart, two up and two down.", "This is the lowest state found from seven collinear starts. The list's distances and energies, per Co, are from rougher runs with fewer k-points, on the structure relaxed from parallel spins. With the two compared states relaxed and with the full k-points, this state lies 6.9 meV per Co below parallel spins. The list leaves out further states, from +51 up.", "By our own fit to the orders' energies, the couplings compete. So a non-collinear order, which this search leaves out, is likely to be lower.", "In its magnetic order, a distortion strains the crystal by up to 1.8% and shifts atoms by up to 0.01 Å, which is averaged out in the structure that is given."]}}